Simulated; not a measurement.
{"formula": "MoCr2Si", "space_group": "P4_2/mmc", "property": "magnetocrystalline anisotropy and orbital moments", "method": {"name": "r²SCAN with spin–orbit coupling, in the projected form, by second variation, summed by tetrahedra, without the spins' canting", "program": "dft", "known_error": "On 20 ferromagnetic metals in our tests, given their measured structures and orders, it had the measured easy direction for 16 and the anisotropy constant within a factor of two for 10, but another order can reverse its sign. r²SCAN has no unique form for spins that can tilt. On 60 random magnets with small cells, in the DFT code but with smearing, older PAW data and coarser k-meshes, the spin–orbit part in its multicollinear form, which we trust less, differed from the projected form's by a median of 21%, and had the other sign for 6."}, "notes": ["The anisotropy is for 0 K, and includes the dipolar energy. We haven't tested the orbital moments against measurements.", "The remaining notes are on the crystal's structure and ground state.", "r²SCAN puts the magnetic metals Cr, Fe and Co too low in energy beside many of their compounds, so one that has been made can seem unstable, most of all where that element is among its competing phases.", "r²SCAN can give a metal moments that are too large, or that the real one lacks, and can choose the wrong order."], "values": {"anisotropy_constant_MJ_per_m3": 0.29, "anisotropy_energy_meV_per_magnetic_atom": 0.047, "easy_axis": "[1 −1 0]", "hard_axis": "c", "direction_is_clear_of_the_k_point_error": true, "orbital_moments_μB": {"spins along [1 −1 0]": {"Cr": -0.008}, "spins along [110]": {"Cr": -0.005}}}, "structure": {"cell": {"a": 4.652, "c": 4.817}, "sites": [["Mo", "2e", 0, 0, 0.25], ["Cr", "4k", 0.2562, 0.5, 0.5], ["Si", "2c", 0, 0.5, 0]], "relaxed_in": "r²SCAN", "starting_structure": "a calculated one from the Open Quantum Materials Database"}, "ground_state": {"method": "r²SCAN", "program": "dft", "energy_above_hull_meV_per_atom": 82, "magnetic_order": "antiferromagnetic"}, "notes_on_the_results": {"notes": ["In the calculated order, spins are opposed in all of the Cr–Cr pairs at 2.27 Å and in all at 2.38 Å. The real crystal's pattern can be another.", "Spin–orbit coupling is added to the collinear state by second variation. In r²SCAN the spin moments within atomic spheres are Cr ±1.87 μB.", "The easiest direction is [1 −1 0]. Spins along [110] cost 0.047 meV per magnetic atom more, and along c, the hardest, 0.052. The barrier between the first two is K = 0.289 MJ/m³, to within about 0.060 from the k-points and how they are summed. The order has less symmetry than the crystal, and these directions are for one of its domains.", "In meV per magnetic atom, the energy along [110] less that along [1 −1 0] is made of +0.0350 from spin–orbit coupling in second variation with smearing, +0.0025 from removing the smearing and +0.0095 from the dipolar fields between the atoms (without a sample's shape). Half the change in each element's spin–orbit energy is Mo +0.0161, Cr +0.0175, Si +0.0002. That splits what two elements cause together equally between them, and would add up to the first part if second order were exact.", "Orbital moments are means over a site's atoms, projected on orthogonalised (Löwdin) atomic orbitals, in second variation, and positive where parallel to the atom's spin.", "The dipolar part is summed over the spin density of the run without spin–orbit coupling. It leaves out each atom's field on itself, taking an atom to be all the points that lie nearest to it. With touching spheres as the atoms, it would be +0.0084 meV per magnetic atom, in place of +0.0095.", "In its projected form, r²SCAN sees the spin density only along the direction that is being tested, so a tilt of the spins away from that direction has no exchange field. Symmetry lets the spins cant when they lie along some of these directions. The projected form leaves out the energy of that canting, which can exceed the whole anisotropy, and reverse its sign.", "The finest k-mesh has 10,368 points. The directions' energies are summed on it by tetrahedra, which have no smearing but converge more slowly with the k-mesh. The density, the spin and orbital moments and the elements' shares have a Gaussian smearing of 0.1 eV. The PAW data and the cutoff, of 528 eV, are the defaults of the DFT code."]}, "run_times": {"this_property": ["r²SCAN single point (8 atoms, 384 k-points, spin-polarised): 45 s on 4 vCPUs (Intel Xeon).", "NumPy and SciPy, dipolar sum over the spin density: 5 s on 4 vCPUs (Intel Xeon).", "r²SCAN single point with force-theorem magnetic anisotropy, continued from the converged state, 2 runs (8 atoms, 384 k-points, spin-polarised): 9.3 min (3,072-point k-mesh for the non-self-consistent bands) and 23 min (10,368-point k-mesh for the non-self-consistent bands) on 4 vCPUs (Intel Xeon).", "Together these used 2.2 vCPU-hours."]}}